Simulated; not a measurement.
{"series": "AlN with 4 X on cation sites and 4 Hf on cation sites, in a cell of 48 formula units, as a film at 0% strain", "what_changes": "the element X", "about": "These values are gathered from the members' own records, and the series may have further members that aren't given here. A pair of members is compared in the methods that have both. The methods disagree on it if two put it in opposite orders, each by more than any stated margin, and it's otherwise too close to tell if one is within that margin. Signs are counted likewise. A percentage is null where the mean size is within the margin. Agreement between methods doesn't show that they're right.", "quantities": [{"quantity": "the wurtzite phase's gap, in eV", "methods_and_checks": ["DFT, from structures that the learned potential PET-MAD proposed. Each semilocal functional has its own relaxations, and any other method is a single point on those of r²SCAN+rVV10. A film is a bulk cell, strained from its own composition's stress-free wurtzite phase. The gap counts a defect's level. The nearest checks against measurements follow. The HSE06 gap, against AlScN, AlBN, AlYN and ZnMgO films: 12% off on 13 values (mark 10%); the changes are 39% off; 7 of 8 go the right way. This missed our marks."], "members": [{"member": "Mg", "r²SCAN+rVV10": 3.16, "r²SCAN": 3.18, "PBEsol": 2.71, "LDA": 2.7, "HSE06": 3.95}, {"member": "Ca", "r²SCAN+rVV10": 2.89, "r²SCAN": 2.91, "PBEsol": 2.48, "LDA": 2.46, "HSE06": 3.7}, {"member": "Zn", "r²SCAN+rVV10": 2.91, "r²SCAN": 2.94, "PBEsol": 2.51, "LDA": 2.49, "HSE06": 3.74}], "agreement": {"margin": 0.03, "all methods": {"on_each_member's_sign": {"agree": 3, "disagree": 0}, "on_each_pair's_order": {"agree": 2, "disagree": 0, "too_close_to_tell": 1}}, "r²SCAN against r²SCAN+rVV10": {"on_each_member's_sign": {"agree": 3, "disagree": 0}, "on_each_pair's_order": {"agree": 2, "disagree": 0, "too_close_to_tell": 1}, "mean_difference": 0.0233, "mean_absolute_difference_as_percent_of_the_mean_size": 0.8, "mean_absolute_difference_in_changes_between_members_as_percent_of_their_mean_size": 3.7}, "PBEsol against r²SCAN+rVV10": {"on_each_member's_sign": {"agree": 3, "disagree": 0}, "on_each_pair's_order": {"agree": 2, "disagree": 0, "too_close_to_tell": 1}, "mean_difference": -0.42, "mean_absolute_difference_as_percent_of_the_mean_size": 14.1, "mean_absolute_difference_in_changes_between_members_as_percent_of_their_mean_size": 18.5}, "LDA against r²SCAN+rVV10": {"on_each_member's_sign": {"agree": 3, "disagree": 0}, "on_each_pair's_order": {"agree": 2, "disagree": 0, "too_close_to_tell": 1}, "mean_difference": -0.437, "mean_absolute_difference_as_percent_of_the_mean_size": 14.6, "mean_absolute_difference_in_changes_between_members_as_percent_of_their_mean_size": 14.8}, "HSE06 against r²SCAN+rVV10": {"on_each_member's_sign": {"agree": 3, "disagree": 0}, "on_each_pair's_order": {"agree": 2, "disagree": 0, "too_close_to_tell": 1}, "mean_difference": 0.81, "mean_absolute_difference_as_percent_of_the_mean_size": 27.1, "mean_absolute_difference_in_changes_between_members_as_percent_of_their_mean_size": 14.8}}}, {"quantity": "the barrier to uniform reversal by the layered hexagonal structure, in meV per formula unit", "methods_and_checks": ["DFT, from structures that the learned potential PET-MAD proposed. Each semilocal functional has its own relaxations, and any other method is a single point on those of r²SCAN+rVV10. A film is a bulk cell, strained from its own composition's stress-free wurtzite phase. A barrier is its top over the starting state, so it leaves out the larger climb from any lower structure on the way. Barriers have no measured values. The nearest checks against measurements follow, for r²SCAN+rVV10. The steepest slope of a uniform reversal's energy against its polarisation, in stress-free cells, against alloy films' coercive fields: 4.0 times as large on 9 values (mark 50%). This missed our marks. In clamped AlScN it's 6 times. Films switch by nuclei and moving walls. That slope's relative changes, against those of coercive fields: the changes are 39% off; 12 of 14 go the right way. This met our marks."], "members": [{"member": "Mg", "r²SCAN+rVV10": 323.4, "r²SCAN": 329.3, "PBEsol": 289.3, "LDA": 292.7, "HSE06": 322.4}, {"member": "Ca", "r²SCAN+rVV10": 364.3, "r²SCAN": 369.7, "PBEsol": 321.9, "LDA": 325.5, "HSE06": 363.0}, {"member": "Zn", "r²SCAN+rVV10": 358.6, "r²SCAN": 363.1, "PBEsol": 323.3, "LDA": 330.8, "HSE06": 358.6}], "agreement": {"margin": 2.0, "all methods": {"on_each_member's_sign": {"agree": 3, "disagree": 0}, "on_each_pair's_order": {"agree": 2, "disagree": 1}}, "r²SCAN against r²SCAN+rVV10": {"on_each_member's_sign": {"agree": 3, "disagree": 0}, "on_each_pair's_order": {"agree": 3, "disagree": 0}, "mean_difference": 5.27, "mean_absolute_difference_as_percent_of_the_mean_size": 1.5, "mean_absolute_difference_in_changes_between_members_as_percent_of_their_mean_size": 3.4}, "PBEsol against r²SCAN+rVV10": {"on_each_member's_sign": {"agree": 3, "disagree": 0}, "on_each_pair's_order": {"agree": 2, "disagree": 0, "too_close_to_tell": 1}, "mean_difference": -37.3, "mean_absolute_difference_as_percent_of_the_mean_size": 10.7, "mean_absolute_difference_in_changes_between_members_as_percent_of_their_mean_size": 20.3}, "LDA against r²SCAN+rVV10": {"on_each_member's_sign": {"agree": 3, "disagree": 0}, "on_each_pair's_order": {"agree": 2, "disagree": 1}, "mean_difference": -32.4, "mean_absolute_difference_as_percent_of_the_mean_size": 9.3, "mean_absolute_difference_in_changes_between_members_as_percent_of_their_mean_size": 26.9}, "HSE06 against r²SCAN+rVV10": {"on_each_member's_sign": {"agree": 3, "disagree": 0}, "on_each_pair's_order": {"agree": 3, "disagree": 0}, "mean_difference": -0.767, "mean_absolute_difference_as_percent_of_the_mean_size": 0.2, "mean_absolute_difference_in_changes_between_members_as_percent_of_their_mean_size": 3.2}}}, {"quantity": "the barrier on the lowest free path found, in meV per formula unit", "methods_and_checks": ["DFT, from structures that the learned potential PET-MAD proposed. Each semilocal functional has its own relaxations, and any other method is a single point on those of r²SCAN+rVV10. A film is a bulk cell, strained from its own composition's stress-free wurtzite phase. A barrier is its top over the starting state, so it leaves out the larger climb from any lower structure on the way. On a free path the rows of atoms needn't reverse in step, so its barrier depends on the cell's size. The main method is r²SCAN+rVV10. The other methods have only the saddle that is highest in the main one. Barriers have no measured values. The nearest checks against measurements follow, for r²SCAN+rVV10. The steepest slope of a uniform reversal's energy against its polarisation, in stress-free cells, against alloy films' coercive fields: 4.0 times as large on 9 values (mark 50%). This missed our marks. In clamped AlScN it's 6 times. Films switch by nuclei and moving walls. That slope's relative changes, against those of coercive fields: the changes are 39% off; 12 of 14 go the right way. This met our marks."], "members": [{"member": "Mg", "r²SCAN+rVV10": 81.3, "r²SCAN": 78.2, "PBEsol": 78.8, "LDA": 81.9, "HSE06": 78.0}, {"member": "Ca", "r²SCAN+rVV10": 74.1, "r²SCAN": 70.9, "PBEsol": 71.1, "LDA": 74.0, "HSE06": 70.4}, {"member": "Zn", "r²SCAN+rVV10": 83.1, "r²SCAN": 80.0, "PBEsol": 80.8, "LDA": 83.9, "HSE06": 80.1}], "agreement": {"margin": 2.0, "all methods": {"on_each_member's_sign": {"agree": 3, "disagree": 0}, "on_each_pair's_order": {"agree": 2, "disagree": 0, "too_close_to_tell": 1}}, "r²SCAN against r²SCAN+rVV10": {"on_each_member's_sign": {"agree": 3, "disagree": 0}, "on_each_pair's_order": {"agree": 2, "disagree": 0, "too_close_to_tell": 1}, "mean_difference": -3.13, "mean_absolute_difference_as_percent_of_the_mean_size": 3.9, "mean_absolute_difference_in_changes_between_members_as_percent_of_their_mean_size": 1.1}, "PBEsol against r²SCAN+rVV10": {"on_each_member's_sign": {"agree": 3, "disagree": 0}, "on_each_pair's_order": {"agree": 2, "disagree": 0, "too_close_to_tell": 1}, "mean_difference": -2.6, "mean_absolute_difference_as_percent_of_the_mean_size": 3.3, "mean_absolute_difference_in_changes_between_members_as_percent_of_their_mean_size": 7.8}, "LDA against r²SCAN+rVV10": {"on_each_member's_sign": {"agree": 3, "disagree": 0}, "on_each_pair's_order": {"agree": 2, "disagree": 0, "too_close_to_tell": 1}, "mean_difference": 0.433, "mean_absolute_difference_as_percent_of_the_mean_size": 0.6, "mean_absolute_difference_in_changes_between_members_as_percent_of_their_mean_size": 10.0}, "HSE06 against r²SCAN+rVV10": {"on_each_member's_sign": {"agree": 3, "disagree": 0}, "on_each_pair's_order": {"agree": 2, "disagree": 0, "too_close_to_tell": 1}, "mean_difference": -3.33, "mean_absolute_difference_as_percent_of_the_mean_size": 4.2, "mean_absolute_difference_in_changes_between_members_as_percent_of_their_mean_size": 7.8}}}, {"quantity": "the polarisation that reverses by the layered hexagonal structure, in μC/cm²", "methods_and_checks": ["DFT, from structures that the learned potential PET-MAD proposed. Each semilocal functional has its own relaxations, and any other method is a single point on those of r²SCAN+rVV10. A film is a bulk cell, strained from its own composition's stress-free wurtzite phase. The nearest checks against measurements follow, for r²SCAN+rVV10. The polarisation, against the remanent one of AlScN, AlBN, AlYN, AlGdN, GaScN and ZnMgO films: 7% off on 15 values (mark 10%); the changes are 37% off; 6 of 6 go the right way. This met our marks."], "members": [{"member": "Mg", "r²SCAN+rVV10": 124.3, "r²SCAN": 124.3, "PBEsol": 123.1, "LDA": 124.8}, {"member": "Ca", "r²SCAN+rVV10": 122.7, "r²SCAN": 122.6, "PBEsol": 121.5, "LDA": 123.2}, {"member": "Zn", "r²SCAN+rVV10": 125.7, "r²SCAN": 125.5, "PBEsol": 124.5, "LDA": 126.5}], "agreement": {"margin": 0.3, "all methods": {"on_each_member's_sign": {"agree": 3, "disagree": 0}, "on_each_pair's_order": {"agree": 3, "disagree": 0}}, "r²SCAN against r²SCAN+rVV10": {"on_each_member's_sign": {"agree": 3, "disagree": 0}, "on_each_pair's_order": {"agree": 3, "disagree": 0}, "mean_difference": -0.1, "mean_absolute_difference_as_percent_of_the_mean_size": 0.1, "mean_absolute_difference_in_changes_between_members_as_percent_of_their_mean_size": 6.7}, "PBEsol against r²SCAN+rVV10": {"on_each_member's_sign": {"agree": 3, "disagree": 0}, "on_each_pair's_order": {"agree": 3, "disagree": 0}, "mean_difference": -1.2, "mean_absolute_difference_as_percent_of_the_mean_size": 1.0, "mean_absolute_difference_in_changes_between_members_as_percent_of_their_mean_size": 0.0}, "LDA against r²SCAN+rVV10": {"on_each_member's_sign": {"agree": 3, "disagree": 0}, "on_each_pair's_order": {"agree": 3, "disagree": 0}, "mean_difference": 0.6, "mean_absolute_difference_as_percent_of_the_mean_size": 0.5, "mean_absolute_difference_in_changes_between_members_as_percent_of_their_mean_size": 10.0}}}]}